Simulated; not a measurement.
{"formula": "YRu4As12", "space_group": "Im-3", "property": "optical response and colour of a metal", "method": {"name": "r²SCAN", "program": "dft", "known_error": "In our tests on 21 metals, its reflectance near 633 nm missed the measured one by 4 percentage points in the median, but by 19 to 28 in copper, TiN and AuAl₂, and in an earlier test by 38 in VN."}, "notes": ["The spectrum is that of independent particles, without local fields or spin–orbit coupling. The free electrons' damping isn't calculated, but taken as 0.1 eV. The transitions between bands are smeared by 0.1 eV, and their lifetimes, which would smooth peaks and dips, are left out.", "A reflectance is a flat surface's at normal incidence, and the colour is that of its mirror reflection in daylight. They and ε are means over polarisations. The film is free-standing and has that mean ε, and the sunlight is AM1.5G. The sphere is far smaller than the wavelength, and a value for a range is a mean over photon energy.", "The lowest plasmon is taken as the first energy at which ε₁ rises through zero with an ε₂ under 2, or under 5 if that zero is sharp. The strongest peak of energy loss can lie far higher. Over 8 eV ε₁ often grazes zero, so the plasmon can be many eV wide, and another zero could have counted. Its energy hasn't been tested against measurement."], "structure": {"cell": {"a": 8.52}, "sites": [["Y", "2a", 0, 0, 0], ["Ru", "8c", 0.25, 0.25, 0.25], ["As", "24g", 0, 0.1486, 0.3488]], "relaxed_in": "r²SCAN", "starting_structure": "a calculated one from the Alexandria database"}, "values": {"unscreened_plasma_energy_of_free_electrons_eV": 1.57, "lowest_plasmon_eV": 19.84, "interband_onset_eV": null, "reflectance_percent": {"450 nm": 48, "550 nm": 46, "633 nm": 47, "650 nm": 47}, "permittivity_at_633_nm": {"ε1": 17, "ε2": 17}, "interband_ε2": {"0.5 eV": 21, "0.75 eV": 6.6, "1 eV": 5.8, "1.25 eV": 7.8, "1.5 eV": 16, "2 eV": 16, "3 eV": 21, "5 eV": 14}, "colour_CIELAB": {"L*": 74, "a*": 1, "b*": -2, "C*": 2}, "sunlight_absorbed_by_an_opaque_piece_percent": 54, "daylight_through_a_10_nm_film_percent": 24, "absorption_of_a_small_sphere_in_water_um2_per_um3": {"400 to 700 nm": 6.4, "700 to 1350 nm": 2.0}, "mean_interband_ε2_from_800_to_2500_nm": 9.3}, "ground_state": {"method": "r²SCAN", "program": "dft", "energy_above_hull_meV_per_atom": 47, "magnetic_order": "none"}, "notes_on_the_results": {"notes": ["The mean ε₁ first rises through zero at 0.20 eV, but with an ε₂ of 41 that is too damped to count as a plasmon. The lowest zero that is sharp, or has little loss, is the plasmon at 19.84 eV.", "Up to 8 eV, the mean ε₂ of the transitions between bands has a local peak of 27 at 3.6 eV. It is already over 1 at 0.3 eV, the lowest energy that is looked at, so no onset is given. A clear window, in which it stays under 1 just above the plasmon, is looked for only where the plasmon lies under 5 eV.", "The absorption of a small sphere of it in water has no strong, clear peak between 0.5 and 5 eV, but rises to 38 μm² per μm³ by 5 eV. The sphere's plasmon needs ε₁ near −3.5 and a small ε₂."]}, "run_times": {"this_property": ["r²SCAN single point with independent-particle optics (17 atoms, 6×6×6 k-mesh, 244 bands, k·p interpolation between the k-points): 3.0 min on 4 vCPUs (Intel Xeon)."]}}